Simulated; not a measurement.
{"defect": "one of the stack's own Si–Si bonds", "place": "0.4 Å into the Si₀.₂₅Ge₀.₇₅ from interface 1, relaxed Si₀.₂₅Ge₀.₇₅(001) under SiO₂", "stack": "SiO₂ on relaxed Si₀.₂₅Ge₀.₇₅(001)", "series": ["one of the bonds at site 101 in a stack of SiO₂ on relaxed Si₀.₅Ge₀.₅(001), and in stacks of the same bonding, by the channel's share of Ge"], "model": "The clean cell has 212 atoms and is 11.2 × 11.2 Å in the plane. It repeats 18 Å of Si₀.₂₅Ge₀.₇₅ and 12 Å of amorphous SiO₂, with no vacuum. In the plane the Si₀.₂₅Ge₀.₇₅ has r²SCAN's lattice constant (a = 5.611 Å). The alloy is ordered, but its atoms that bond to the film's anions are all Si, and those that bear H are Ge. Its band edges are those of a 16-atom cell of another order, which in r²SCAN lay within 0.06 eV (about 10% of the gap) of the mean of six random 64-atom ones. The film is one small, fully bonded network of about 2.2 g/cm³, which stands in for the glass. The channel's atoms with one, two and three bonds to O number 5, 2 and 1 at interface 1, and 4, 3 and 2 at interface 2. The cell has the bonds of a model of SiO₂ on relaxed Si₀.₅Ge₀.₅(001). That is one of 48 networks that were annealed by switching bonds under a model of springs, with four H atoms on chosen sorts of site. The learned potential PET-MAD relaxed the lowest, and r²SCAN chose among eight for a low energy, a clean gap, a small field in the channel and a usual density. The cell was aged until 47 anneals and pushes with PET-MAD proposed nothing that r²SCAN put 0.01 eV lower. r²SCAN then relaxed its atoms and its period. A real interface has many local structures, and this is only one. The alloy's order has two planes of pure Ge and two of half Ge in turn, which a trend with depth will follow.", "method": "Plane-wave PAW DFT in our DFT code, with waves that fade out about a cutoff of 510 eV and end at 561, the one k-point (¼, ¼, ¼) and 0.01 eV of Gaussian smearing. The meta-GGA r²SCAN and the screened hybrid HSE06 each relaxed all the atoms, at a fixed lattice. The learned potential PET-MAD, which knows no charge, relaxed 44 starts near this site and proposed 10 forms. Rough neutral single points, and then the relaxed states' orbitals, suggested which charges could be stable with the Fermi level between about -1.6 and 2.5 eV on HSE06's scale below. No charge past ±4 was tried, nor past ±2 in a cell that differs from the clean one only by an O atom or an added H. r²SCAN relaxed the likeliest forms, and some that were built by rule, with the charge +2, +1, 0, −1 or −2. In each charge that it held, it also relaxed any new form among the lowest two that another learned potential found from those forms and 32 or more distortions. That search had two rounds, whose starts and forms are counted together, repeats included. The second had more and other distortions, and handed up to twice as many forms to r²SCAN. HSE06 relaxed the lowest of them and further starts, with the charge 0. Each charge's lowest state was then solved again, in every functional, with a free spin and a search for lower electronic states. A charge counts only if it stays at the defect. Its periodic images are removed by this study's own solution of Komsa and Pasquarello's model, with a Gaussian charge and a fitted dipole between layers of calculated permittivity, lined up at the far atoms. As a check, HSE06 relaxed each state again in a cell of twice the area, without that search. A layer's band edges are calculated apart, in the same functional on a k-mesh, and lined up by the potential at its inner atoms. They are the bulk material's, and lack a thin layer's confinement, though a monolayer's are those of the lone sheet. A crystal's have r²SCAN's shift from spin–orbit coupling, which nothing else has, and a glass's lie in the tails of its bands. No energy has vibrations or temperature.", "known_errors": "Against 10 measured levels of dangling bonds at Si and SiC under SiO₂, HSE06 was 0.58 eV off on average (28% of the gap). That failed our check, as it did no better between like cases than predicting no change. On Si its +1/0 levels were on average 0.31 eV too low (28%), and its 0/−1 levels 0.13 eV too high (12%). On SiC those of a C adatom over a second-layer C, which may not be the measured centre, were 2.01 eV too high (62%). Against 46 measured levels of main-group defects in bulk crystals, placed in the middle of such stacks' channels, HSE06 gave a value for 43, and was 0.13 eV off on average (7% of the gap). That missed our marks, but beat predicting no change between like cases. Against 24 measured levels of transition metals placed likewise, HSE06 was 0.18 eV off on average (13% of the gap). That passed our check. Against 9 measured levels in insulators, which are less surely assigned, HSE06 gave a value for 7, and was 0.54 eV off on average (8% of the insulator's calculated gap), mostly too low. That missed our marks, but beat predicting no change between like cases. Against 36 measured valence offsets at insulators, HSE06 was 0.73 eV off on average (36% of their size), mostly too low. That missed our marks, but beat predicting no change between like cases. HSE06's isotropic hyperfine couplings were a median of 22% from 9 measured ones. That missed our marks, but beat predicting no change between like cases. This stack's HSE06 barrier for electrons from Si₀.₂₅Ge₀.₇₅ into amorphous SiO₂, as a mean over its interfaces, is 0.81 eV (26%) under one laboratory's measurement. A 4×4 k-mesh moved r²SCAN's formation energies of seven defects by up to 0.03 eV (about 1%) in a stack on Si that is 12 Å wide, and a Si vacancy's by 0.18 eV (about 5%) in one of 11 Å. The search for forms had one round unless the method says two, and it can miss a lower one, above all in a glass. After one round, a harder search put some charge over 0.1 eV lower in r²SCAN in 18 of 70 random defects, by 0.55 eV on average (19% of those formation energies) and up to 1.3. After two, a third round did so in 8 of 50 others, by 0.47 eV on average (23% of those formation energies) and up to 1.0. A state with fewer than two unpaired electrons had our DFT code's light search for lower electronic states, and its standard one lowered none of 180 such states. In 139 defects, VASP's r²SCAN levels on the same structures differed by 0.02 eV on average (0.8% of the first layer's HSE06 gap).", "notes": ["The clean stack has this site as it stands, so the formation energies are only those of charging or reshaping it.", "Other charges were tried only in r²SCAN, which gave none that HSE06 took up. This cell can't show a shallow level."], "conventions": "Edges, levels and orbitals count from each functional's own valence edge of Si₀.₂₅Ge₀.₇₅, where that layer comes nearest to the defect. A formation energy has the Fermi level there. Atoms keep their numbers in the clean stack. The near atoms' places count from the defect's centre, with z across the layers. Each is at its periodic image nearest that, so a bond may cross the cell's edge. An IAO charge is an atom's charge in our DFT code's intrinsic atomic orbitals.", "the_site_in_the_clean_stack_in_HSE06": {"atoms": [{"atom": "Si101", "bonds_angstrom": ["O 1.660", "Si 2.335", "Si 2.337", "Ge 2.432"], "bond_angles_degrees": [97.5, 101.7, 110.6, 111.7, 113.9, 121.7], "iao_charge": 0.53}, {"atom": "Si128", "bonds_angstrom": ["O 1.618", "O 1.644", "Si 2.337", "Si 2.372"], "bond_angles_degrees": [100.4, 106.0, 107.3, 109.8, 115.0, 117.5], "iao_charge": 0.97}]}, "band_edges_eV": {"HSE06": {"Si₀.₂₅Ge₀.₇₅": {"valence": 0.0, "conduction": 0.83}, "amorphous SiO₂": {"valence": -4.35, "conduction": 3.12}}, "HISS": {"Si₀.₂₅Ge₀.₇₅": {"valence": 0.0, "conduction": 1.11}, "amorphous SiO₂": {"valence": -4.92, "conduction": 3.62}}, "TASK": {"Si₀.₂₅Ge₀.₇₅": {"valence": 0.0, "conduction": 0.82}, "amorphous SiO₂": {"valence": -4.1, "conduction": 4.4}}, "r²SCAN": {"Si₀.₂₅Ge₀.₇₅": {"valence": 0.0, "conduction": 0.48}, "amorphous SiO₂": {"valence": -3.72, "conduction": 2.64}}, "G₀W₀ from HSE06, in the bulk crystal, on HSE06's scale, with no like correction to the defect's levels": {"known_error": "G₀W₀'s edges aren't shown to be better than the hybrids'. It has no vertex terms or vibrations, its gap of Si is 1.41 eV, or 26% over the 1.12 measured at room temperature, and a start from r²SCAN made seven crystals' gaps 6 to 15% narrower.", "Si₀.₂₅Ge₀.₇₅": {"valence": -0.53, "conduction": 0.48}}}, "lowest held charges as the Fermi level rises through the gap of Si₀.₂₅Ge₀.₇₅": {"HSE06": ["0"], "HISS": ["0"], "TASK": ["0"], "r²SCAN": ["0"]}, "charge_states": [{"charge": "0", "formation_energy_eV": {"HSE06": 0.0, "HISS": 0.0, "r²SCAN": 0.0}, "in_HSE06": {"net_spin_moment_mu_B": 0, "atoms": [{"atom": "Si101", "bonds_angstrom": {"O212": 1.66, "Si94": 2.335, "Si128": 2.336, "Ge93": 2.432}, "bond_angles_degrees": [97.5, 101.7, 110.6, 111.8, 113.9, 121.8], "iao_charge": 0.53, "iao_charge_in_the_clean_stack": 0.53}, {"atom": "Si128", "bonds_angstrom": {"O179": 1.618, "O183": 1.643, "Si101": 2.336, "Si98": 2.371}, "bond_angles_degrees": [100.5, 106.1, 107.3, 109.9, 114.9, 117.5], "iao_charge": 0.97, "iao_charge_in_the_clean_stack": 0.97}], "distances_across_the_defect_angstrom": {"Si101–Si128": 2.34}, "largest_move_of_a_host_atom_angstrom": {"within 5 Å": 0.01, "beyond": 0.01}, "included_correction_for_periodic_images_eV": 0.0, "near_atoms_angstrom": {"Si128": [-0.84, 0.56, 0.6], "Si101": [0.84, -0.56, -0.6], "O179": [-0.18, 1.07, 1.98], "O183": [-2.02, -0.5, 1.02], "O212": [2.03, -1.2, 0.36], "Ge93": [-0.62, -1.96, -1.95], "Si94": [2.05, 0.91, -1.95], "Si98": [-2.11, 2.18, -0.57], "Si141": [2.63, -2.24, 1.44], "Si119": [0.33, 2.15, 3.05], "O151": [1.33, -2.96, 2.1], "Si117": [-3.45, -0.52, 1.77], "Si90": [-3.49, 0.76, -1.9], "Ge102": [3.53, 2.09, -0.46], "O189": [-3.07, 2.96, 0.56], "O155": [-4.09, 0.94, 1.92], "O193": [-0.79, 3.32, 3.12], "Ge86": [3.46, -0.51, -3.31], "Si133": [-3.98, 2.52, 1.82]}}, "change of HSE06's formation energy in a cell of twice the area, eV": 0.0}], "charges_tried_and_not_held": {"r²SCAN": {"+2": "a hole lay in the stack's own filled states, wholly or in part", "+1": "a hole lay in the stack's own filled states, wholly or in part", "−1": "an electron lay in the stack's own empty states, wholly or in part", "−2": "an electron lay in the stack's own empty states, wholly or in part"}}, "run_times": ["r²SCAN relaxation in our DFT code (212 atoms): 55 s on 16 vCPUs (AMD EPYC).", "search of the defect's forms with the learned potential PET-MAD, 2 runs (212 atoms): 200 to 220 s each on 16 vCPUs (AMD EPYC).", "r²SCAN single point with a search for lower states in our DFT code (212 atoms): 140 s on 16 vCPUs (AMD EPYC).", "r²SCAN rough single points on the proposed forms in our DFT code, 2 runs (212 atoms): 24 to 83 s each on 16 vCPUs (AMD EPYC).", "r²SCAN relaxation in our DFT code, 7 runs (212 atoms): 9 to 17 s each on one H100.", "relaxations with a learned potential, and not DFT, 2 runs (212 atoms): 10 s each on one shared H100.", "r²SCAN single point with a search for lower states in our DFT code (212 atoms): 12 s on one H100.", "HSE06 relaxation in our DFT code (212 atoms): 328 s on 16 vCPUs (AMD EPYC).", "HSE06 single point with a search for lower states in our DFT code (212 atoms): 38 s on one H200.", "HSE06 relaxation in our DFT code, 2 runs (212 to 424 atoms): 16 to 28 s each on one H100.", "HSE06 single point with a search for lower states in our DFT code (212 atoms): 38 s on one H100.", "HISS single point with a search for lower states in our DFT code, 2 runs (212 atoms): 52 to 64 s each on one H100.", "TASK single point with a search for lower states in our DFT code (212 atoms): 13 s on one H100.", "TASK single point with a search for lower states in our DFT code (212 atoms): 139 s on 16 vCPUs (AMD EPYC).", "HSE06 relaxation in our DFT code (424 atoms): 44 s on one H200."]}